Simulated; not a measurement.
{"formula": "Ag2MnGeTe4", "space_group": "I-42m", "property": "band gap and magnetic moments under pressure", "method": {"name": "r²SCAN+rVV10, from cells of slightly less and more volume with the shape and atoms relaxed, at 0 K", "program": "dft", "known_error": "In our tests of r²SCAN on nine mostly stiff crystals without moments, the gap's dE/d ln V was on average 1.0 eV from the measured one and its dE/dP 7 meV per GPa, though a soft crystal's error per GPa can be many times that, and those tests say nothing of a magnet's slopes."}, "notes": ["The remaining notes are on the crystal's structure and ground state.", "The ground state's band edges weren't searched for again with spin–orbit coupling, so its gap with that may be too wide. The ground state's two gaps alone don't show whether spin–orbit coupling has inverted the bands.", "r²SCAN+rVV10 can choose the wrong magnetic order, or give one to a crystal that really has none."], "caution": "Some of these results are doubtful; see the notes after them.", "values": {"gap_slope_with_pressure_meV_per_GPa": 29.7, "gap_slope_with_log_volume_eV": -1.37, "least_direct_gap_slope_with_log_volume_eV": -1.37, "log_moment_slope_with_log_volume": 0.13, "hydrostatic_bulk_modulus_GPa": 46.1}, "structure": {"cell": {"a": 6.229, "c": 12.689}, "sites": [["Ag", "4d", 0, 0.5, 0.25], ["Mn", "2a", 0, 0, 0], ["Ge", "2b", 0, 0, 0.5], ["Te", "8i", 0.241, 0.241, 0.3794]], "relaxed_in": "r²SCAN+rVV10", "starting_structure": "a calculated one from the Materials Project"}, "ground_state": {"method": "r²SCAN+rVV10", "program": "dft", "energy_above_hull_meV_per_atom": 39, "band_gap_eV": 0.3, "band_gap_with_spin_orbit_eV": 0.15, "magnetic_order": "antiferromagnetic"}, "notes_on_the_results": {"notes": ["With 1% less and more volume (steps of 0.01 in ln V), and the shape and atoms relaxed, in the same magnetic order, the pressure changes by +0.47 and −0.45 GPa, which is a bulk modulus of 46.1 GPa. Each 1% of volume changes a by 0.34% and c by 0.33%.", "The r²SCAN+rVV10 gap changes by +13 meV when squeezed and by −14 meV when stretched, so dE/d ln V is −1.37 eV and dE/dP is 29.7 meV per GPa.", "The gap stays direct, so the least direct gap has nearly the same slope.", "The integral of the spin density's size, which is 0.62 μB per atom, changes by −0.13% when squeezed and by +0.13% when stretched, so d ln m/d ln V is 0.13.", "Spin–orbit coupling more than halves the gap in r²SCAN+rVV10, so these values, which leave it out, may be far off.", "The remaining notes are on the crystal's structure and ground state.", "Calculated moments can open a gap as narrow as this crystal's in one that is really a metal, as r²SCAN's do in TaSe₂, though a real gap may also be wider."]}, "run_times": {"this_property": ["r²SCAN+rVV10 relaxation in a fixed cell, 7 runs (16 atoms, 98 k-points, spin-polarised): from 39 s (1 step) to 2.5 min (4 steps) on 16 vCPUs, summing to 9.3 min.", "r²SCAN+rVV10 single point with band energies, 3 runs (16 atoms, 98 k-points, spin-polarised): from 88 s to 2.0 min (both of those: bands at 97 k-points) on 16 vCPUs (AMD EPYC), summing to 5.2 min.", "Together these used 3.9 vCPU-hours."]}}